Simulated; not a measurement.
{"formula": "CdGeAs2", "space_group": "I-42d", "property": "the elastic constants, and the bulk, shear and Young's moduli", "method": {"name": "small strains, starting from the crystal as relaxed in SCAN", "program": "VASP 6.6.1", "run_in": "SCAN", "as_run": ["VASP strained the relaxed crystal, in SCAN."], "in_general": "The cell is strained slightly along each independent direction, its atoms are relaxed, and the elastic constants are read from the stresses, in the ground state's own method and magnetic order. The moduli are Hill's means for a dense polycrystal at 0 K. They say how a perfect crystal gives at first, and nothing of when it yields or breaks. Our DFT code, VASP or ABINIT gives the forces and stresses, and our own scripts fit the constants to them. Outside our DFT code they also relax the atoms, and they correct VASP's stress for its cutoff."}, "notes": ["VASP strained the relaxed crystal, in SCAN."], "structure": {"cell": {"a": 5.966, "c": 11.304}, "sites": [["Cd", "4a", 0, 0, 0], ["Ge", "4b", 0, 0, 0.5], ["As", "8d", 0.2765, 0.25, 0.125]], "relaxed_in": "SCAN", "starting_structure": "a calculated one from the Materials Project"}, "values": {"bulk_modulus_in_GPa": 62, "shear_modulus_in_GPa": 31, "Young's_modulus_in_GPa": 80}, "notes_on_the_results": {"notes": ["Elastic constants in GPa (atoms relaxed under strains of about 1%, x along a and y in the plane of a and b): C₁₁ = 93.0, C₁₂ = 46.6, C₁₃ = 49.1, C₃₃ = 82.8, C₄₄ = 42.2, C₆₆ = 40.2.", "A polycrystal, by Hill's mean: bulk modulus 62.0 GPa, shear modulus 31.2 GPa, Young's modulus 80.2 GPa, Poisson's ratio 0.28."]}, "run_times": {"this_calculation": ["The learned potential PET-OMat, finite-difference Hessian to precondition DFT's relaxation, 4 runs (8 atoms): 12 to 14 s each on 4 vCPUs (AMD EPYC), summing to 53 s.", "VASP, SCAN relaxation in a fixed cell for the elastic constants, 4 runs (8 atoms, 12×12×12 k-mesh): from 22 min (2 steps) to 51 min (4 steps) on 32 vCPUs, summing to 2.3 h.", "Together these used 73 vCPU-hours."]}}